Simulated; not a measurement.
{"formula": "C12H24INaO6", "space_group": "R-3", "property": "electronic permittivity and Born charges", "method": {"name": "HSE06 perturbation theory, with the ions held, on the structure from r²SCAN+rVV10", "program": "dft", "known_error": "In our tests of HSE06 on 19 crystals without moments, the electronic permittivity was typically 2% from the measured one, and at worst 35% too low, but no tested crystal was molecular or hydrogen-bonded."}, "notes": ["The indices and the reflectance, at normal incidence, hold well below the gap and above the vibrations, and the polarisability is by Clausius and Mossotti's relation. A single permittivity is a mean over directions, and the single index and the reflectance follow from the mean electronic permittivity. The principal indices are listed lowest first, and the birefringence is their spread.", "Tensors have x along a and y in the plane of a and b, and a Born tensor is that of the atom at its site's listed position, with a row for each direction of the field. An element's sites are numbered in the structure's order.", "The structure's stability wasn't tested in HSE06.", "The values leave out spin–orbit coupling.", "The remaining notes are on the crystal's structure and ground state.", "The gap in r²SCAN+rVV10 is typically 20 to 30% too narrow, by our tests.", "With spin–orbit coupling a gap in r²SCAN+rVV10 is usually too narrow, so it needn't be nearer the real one than the gap without."], "caution": "The crystal's structure or ground state is in some doubt; see the notes after the results.", "values": {"electronic_permittivity": 2.46, "refractive_index": 1.57, "principal_refractive_indices": [1.556, 1.556, 1.593], "birefringence": 0.037, "reflectance_below_the_gap": 0.049, "electronic_polarisability_Å3_per_formula_unit": 31.3, "electronic_permittivity_tensor": [[2.42, 0, 0], [0, 2.42, 0], [0, 0, 2.54]], "born_charges_e": [{"site": "Na", "mean": 1.14, "tensor": [[1.19, 0.01, 0], [-0.01, 1.19, 0], [0, 0, 1.06]]}, {"site": "H1", "mean": 0.05, "tensor": [[0.08, 0.02, 0.04], [0.03, 0.15, 0], [-0.01, -0.05, -0.07]]}, {"site": "H2", "mean": 0.04, "tensor": [[0.09, 0, -0.04], [0.01, -0.08, -0.02], [-0.05, -0.07, 0.1]]}, {"site": "H3", "mean": -0.02, "tensor": [[-0.07, 0.1, 0.05], [0.03, 0.03, -0.04], [-0.05, 0.01, -0.01]]}, {"site": "H4", "mean": -0.03, "tensor": [[-0.11, -0.15, 0.02], [-0.07, -0.07, 0.03], [-0.09, -0.02, 0.09]]}, {"site": "C1", "mean": 0.49, "tensor": [[0.69, 0.2, -0.19], [0.12, 0.43, -0.12], [-0.36, -0.18, 0.34]]}, {"site": "C2", "mean": 0.52, "tensor": [[0.4, -0.09, 0.2], [-0.06, 0.27, 0.12], [0.22, -0.12, 0.89]]}, {"site": "O", "mean": -1.04, "tensor": [[-0.69, -0.09, -0.12], [-0.07, -1.11, -0.22], [-0.11, -0.17, -1.3]]}, {"site": "I", "mean": -1.23, "tensor": [[-1.2, -0.02, 0], [0.02, -1.2, 0], [0, 0, -1.31]]}]}, "structure": {"cell": {"a": 10.627, "c": 12.274}, "sites": [["Na", "3a", 0, 0, 0], ["H", "18f", -0.0008, 0.4863, 0.305], ["H", "18f", 0.0159, 0.8857, 0.2509], ["H", "18f", 0.0315, 0.7316, 0.2143], ["H", "18f", 0.0216, 0.7528, 0.7202], ["C", "18f", 0.0149, 0.5262, 0.3885], ["C", "18f", 0.0411, 0.2225, 0.7852], ["O", "18f", 0.0769, 0.2079, 0.8951], ["I", "3b", 0, 0, 0.5]], "relaxed_in": "r²SCAN+rVV10", "starting_structure": "a measured one from the Crystallography Open Database"}, "ground_state": {"method": "r²SCAN+rVV10", "program": "dft", "energy_above_hull_meV_per_atom": 199, "magnetic_order": "none"}, "notes_on_the_results": {"notes": ["The remaining notes are on the crystal's structure and ground state.", "Its volume ends 5% smaller than in the measured structure from which it began."]}, "run_times": {"this_property": ["HSE06 single point (44 atoms, 2×2×2 k-mesh): 12 s on 16 vCPUs (AMD EPYC).", "HSE06 DFPT permittivity and Born charges with their ground state (44 atoms, 2×2×2 k-mesh, further k-points of its own for the field's response): 64 s on 16 vCPUs (AMD EPYC).", "Together these used 20 vCPU-minutes."]}}